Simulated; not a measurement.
{"material": "amorphous SiO₂/largely crystalline HfO₂ with an oxide layer of 75% Mo and 25% Tc", "family": "dipole layers between amorphous silica and largely crystalline hafnia", "design": {"dopant": "Tc", "codopant": "Mo", "share": 75}, "added_cations_1e14_per_cm2": {"Mo": 5.44, "Tc": 1.81}, "method": "Learned potentials made this structure. NEP89 quenched the two films, and PET-MAD relaxed them, and then, with every mass set to 25 u, melted the middle of the stack at 5000 K, held it at 3200 K for 4.5 ps, cooled it to 1400 K in 9 ps and then to 100 K, and relaxed it. r²SCAN at 500 eV (PAW, Γ point, dipole correction) then relaxed it for up to 12 steps, towards 0.12 eV/Å. Atoms tagged 0 stayed where the potentials put them, and those tagged 2 moved as one body. The undoped stacks' and crystalline oxides' values were calculated beforehand in the DFT code, with the same PAW files. A threshold shift is the vacuum step of a blank, which is the same stack with a layer of HfO₂, less this stack's. In trials with Tc alone, no chain of bonds joined the silica to the hafnia in 8 of 11 cells. The shift of such a cell is that of two separate faces with the oxide between them, and not of a bonded gate stack.", "check_against_measurements": "This method missed its check: for six elements, differences between mean shifts were 0.32 V off, where 0.25 was allowed and predicting no change gives 0.44. That supports a large change's direction, and not its size. The other quantities are unchecked. No measured shift was compared for Mo. No measured shift was compared for Tc.", "limits": "There is no silicon channel, gate metal or fixed charge, and the layer was put at the interface by hand. The potentials have no explicit long-range electrostatics. PET-MAD's energies favour large dipoles more than r²SCAN's do, so it probably exaggerates differences between layers. The slab's free faces can set its gap. The melt's height is fixed by an assumed volume for each oxide, which the added thickness mostly repeats.", "note": "This is one small glass. Its step scatters from glass to glass by 0.6 to 1.2 V, depending on the layer, so only the mean of many is a prediction. A state's shares are as the DFT code divides it among the atoms, and another division would give other shares.", "zero_of_the_shifts": "The blank only adds HfO₂ to HfO₂, which should shift nothing, yet its vacuum step lies 0.26 ± 0.05 V from that of the stack with no layer, for an unknown cause. So the zero of these shifts is unsure by about that much, and those from the blank were mostly more negative than the measured ones.", "left_out_of_the_mean_because": "the gap was under 0.2 eV", "r2SCAN": {"vacuum_step_hafnia_less_silica_eV": -1.311, "slab_gap_eV": 0.192, "highest_filled_state_shares": {"Si": 0.0, "O": 0.93, "Hf": 0.06, "Mo": 0.0, "Tc": 0.0}, "lowest_empty_state_shares": {"Si": 0.0, "O": 0.46, "Hf": 0.02, "Mo": 0.01, "Tc": 0.5}, "threshold_shift_V": -0.198, "largest_force_left_eV_per_angstrom": 0.168, "dopants": {"Mo": {"effective_coordination_number": 4.05, "oxygen_bond_angstrom": 1.798, "share_of_its_oxygens_on_Si": 0.23, "share_of_its_oxygens_on_Hf": 0.46}, "Tc": {"effective_coordination_number": 4.06, "oxygen_bond_angstrom": 1.734, "share_of_its_oxygens_on_Si": 0.0, "share_of_its_oxygens_on_Hf": 0.5}}, "Si_O_Si_bridges": 43, "oxygens_on_one_Si": 10, "O_O_bonds": 0}, "structure_from_the_learned_potentials": {"cell_angstrom": [10.5, 10.5, 31.0], "elements": "Si O O O O O O Si O Si O O Si O Si Si O O O O O O O Si O Si Si Si O Si O O Si O Si O O O Si Si O O O O O O Si Si O O O O O O Si Si O O O O O Si Si O O O O Si O Si O Si O Hf Hf O Hf Hf Hf O O Hf Hf O O Hf Hf O Hf O O O O O O O Hf O Hf Hf O O O Hf O O O O O O Hf O O Hf O O O Hf O O O Hf O O O Hf O Hf O O O O O O O Hf Hf O Hf Hf O O O O Mo O O Mo O O O O O O O O O O O O O O O O Mo Mo O O Mo Tc Mo O O Tc O O O", "tags": "000101010101000101100110101010011100000101101001111000110010110010111110122221212221221211212122211112212211221111111222222112211121212112212111111111111111111111111111111111111", "positions_angstrom": [[4.192, 7.309, 6.158], [10.113, 2.678, 6.834], [5.676, 0.878, 5.036], [5.975, 1.538, 12.638], [7.445, 2.252, 6.542], [4.665, 5.194, 12.391], [2.158, 2.069, 6.313], [2.973, 0.772, 10.169], [2.629, 6.923, 5.931], [0.327, 4.745, 12.541], [1.363, 6.406, 8.259], [3.243, 4.096, 10.435], [7.486, 5.762, 8.493], [6.693, 7.176, 8.38], [5.198, 10.013, 5.856], [8.268, 0.365, 9.64], [8.448, 8.192, 6.292], [7.816, 5.322, 10.012], [0.112, 8.517, 9.76], [10.499, 6.681, 5.891], [5.989, 3.708, 5.169], [1.928, 1.812, 10.787], [2.379, 7.229, 10.297], [3.377, 1.341, 7.109], [7.921, 1.546, 21.678], [1.363, 6.176, 6.631], [4.543, 4.913, 14.007], [5.959, 2.256, 5.919], [2.678, 9.794, 10.682], [1.162, 3.162, 6.995], [6.44, 9.789, 6.877], [9.256, 5.17, 12.301], [0.904, 7.153, 9.6], [3.265, 7.975, 12.536], [8.837, 1.728, 7.139], [5.156, 6.067, 5.799], [8.263, 9.516, 8.695], [6.666, 4.734, 7.539], [5.213, 7.354, 8.997], [1.783, 7.523, 13.082], [4.788, 8.552, 5.252], [9.393, 0.114, 10.777], [5.036, 5.86, 9.761], [4.737, 2.256, 7.019], [6.933, 0.86, 10.373], [1.644, 3.34, 8.55], [6.424, 5.077, 5.945], [5.244, 1.827, 14.023], [5.326, 5.997, 14.927], [8.869, 9.42, 13.029], [0.369, 3.989, 13.963], [8.926, 6.031, 7.809], [8.643, 1.626, 8.747], [3.774, 10.405, 6.525], [5.818, 1.802, 11.052], [8.975, 5.978, 10.934], [4.245, 7.67, 7.756], [7.83, 5.786, 5.444], [4.81, 8.36, 10.215], [1.404, 4.589, 6.308], [1.541, 7.807, 14.601], [3.334, 8.352, 10.939], [8.938, 6.659, 6.299], [8.978, 0.225, 6.527], [0.754, 3.881, 11.247], [2.813, 1.052, 8.606], [10.4, 6.03, 10.212], [1.844, 3.325, 10.196], [5.76, 3.404, 10.742], [4.694, 4.669, 10.832], [4.463, 1.137, 10.573], [8.029, 9.513, 7.085], [6.231, 1.265, 15.206], [9.686, 1.462, 25.537], [4.438, 9.295, 24.436], [0.94, 7.856, 25.96], [6.187, 1.46, 25.537], [1.45, 4.234, 15.556], [9.686, 6.711, 25.536], [4.412, 6.678, 22.086], [2.688, 8.179, 24.143], [7.936, 9.298, 24.439], [2.688, 6.708, 25.533], [9.868, 4.574, 19.947], [0.934, 5.416, 25.902], [0.937, 4.045, 24.434], [9.714, 5.604, 21.887], [7.932, 5.418, 25.909], [4.32, 8.201, 20.717], [4.88, 8.242, 18.624], [7.938, 2.61, 25.963], [0.908, 9.529, 22.314], [6.188, 2.931, 24.148], [1.308, 6.044, 12.655], [7.938, 7.859, 25.964], [4.437, 7.856, 25.962], [7.936, 4.048, 24.437], [3.858, 0.998, 14.199], [0.967, 8.278, 20.666], [2.58, 0.46, 21.836], [7.886, 9.569, 22.287], [2.687, 2.928, 24.142], [4.435, 2.607, 25.962], [8.053, 8.296, 20.711], [7.932, 0.169, 25.912], [9.675, 0.209, 23.952], [2.834, 4.404, 20.228], [0.286, 3.353, 17.6], [0.94, 2.607, 25.961], [2.683, 0.204, 23.951], [2.564, 5.661, 21.85], [10.049, 1.847, 19.851], [2.676, 9.56, 20.432], [5.209, 7.04, 16.624], [7.363, 0.62, 17.66], [4.525, 9.512, 22.295], [0.903, 4.397, 22.332], [0.938, 9.295, 24.435], [9.686, 8.183, 24.148], [6.182, 0.208, 23.952], [0.934, 0.166, 25.904], [4.437, 4.046, 24.434], [2.684, 5.454, 23.95], [0.909, 1.526, 22.046], [2.637, 7.075, 20.323], [6.188, 6.708, 25.536], [6.181, 5.457, 23.95], [6.37, 5.78, 21.915], [2.128, 2.356, 16.062], [0.918, 6.865, 22.145], [4.438, 0.165, 25.907], [7.971, 8.754, 18.586], [6.188, 8.181, 24.148], [6.13, 8.844, 16.527], [9.675, 5.458, 23.951], [6.276, 0.509, 21.874], [9.71, 0.591, 21.828], [9.687, 2.932, 24.148], [2.687, 1.459, 25.534], [1.45, 7.721, 16.549], [4.437, 5.414, 25.906], [0.994, 5.808, 16.59], [7.957, 4.421, 22.316], [8.031, 6.894, 22.238], [3.925, 3.029, 20.61], [2.132, 9.931, 16.29], [6.69, 4.907, 19.956], [9.681, 9.274, 18.02], [8.705, 2.372, 15.82], [7.001, 5.925, 17.448], [0.816, 8.443, 18.51], [2.74, 1.796, 20.173], [3.031, 4.817, 14.59], [0.762, 8.574, 12.31], [6.078, 3.404, 16.942], [4.713, 0.381, 17.781], [5.14, 3.409, 14.243], [8.067, 3.188, 18.318], [3.372, 7.431, 16.609], [6.253, 7.384, 20.578], [1.004, 0.662, 14.094], [9.963, 0.398, 17.657], [8.531, 7.523, 11.288], [6.163, 10.012, 20.088], [2.259, 0.783, 15.197], [9.655, 8.98, 11.605], [9.862, 8.477, 16.461], [5.153, 3.013, 19.362], [7.244, 1.977, 16.541], [9.724, 3.214, 18.915], [5.868, 9.709, 18.142], [4.629, 5.433, 18.1], [9.75, 9.699, 20.287], [6.164, 4.657, 18.322], [4.501, 1.58, 21.869], [9.672, 7.122, 20.377], [4.441, 4.145, 22.179]]}, "structure_after_r2SCAN": {"cell_angstrom": [10.5, 10.5, 31.0], "elements": "Si O O O O O O Si O Si O O Si O Si Si O O O O O O O Si O Si Si Si O Si O O Si O Si O O O Si Si O O O O O O Si Si O O O O O O Si Si O O O O O Si Si O O O O Si O Si O Si O Hf Hf O Hf Hf Hf O O Hf Hf O O Hf Hf O Hf O O O O O O O Hf O Hf Hf O O O Hf O O O O O O Hf O O Hf O O O Hf O O O Hf O O O Hf O Hf O O O O O O O Hf Hf O Hf Hf O O O O Mo O O Mo O O O O O O O O O O O O O O O O Mo Mo O O Mo Tc Mo O O Tc O O O", "tags": "000101010101000101100110101010011100000101101001111000110010110010111110122221212221221211212122211112212211221111111222222112211121212112212111111111111111111111111111111111111", "positions_angstrom": [[4.192, 7.309, 6.158], [10.113, 2.678, 6.834], [5.676, 0.878, 5.036], [6.385, 1.627, 12.401], [7.445, 2.252, 6.542], [4.901, 5.067, 12.33], [2.158, 2.069, 6.313], [2.92, 0.807, 10.19], [2.629, 6.923, 5.931], [0.401, 4.786, 12.536], [1.363, 6.406, 8.259], [3.222, 4.086, 10.487], [7.486, 5.762, 8.493], [6.693, 7.176, 8.38], [5.198, 10.013, 5.856], [8.17, 0.362, 9.6], [8.448, 8.192, 6.292], [7.822, 5.352, 10.032], [0.097, 8.562, 9.807], [10.499, 6.681, 5.891], [5.989, 3.708, 5.169], [1.806, 1.811, 10.739], [2.381, 7.262, 10.254], [3.377, 1.341, 7.109], [8.822, 1.272, 21.596], [1.363, 6.176, 6.631], [4.889, 4.782, 13.941], [5.959, 2.256, 5.919], [2.642, 9.802, 10.604], [1.162, 3.162, 6.995], [6.44, 9.789, 6.877], [9.322, 5.231, 12.348], [0.893, 7.194, 9.588], [3.337, 8.012, 12.448], [8.837, 1.728, 7.139], [5.156, 6.067, 5.799], [8.263, 9.516, 8.695], [6.666, 4.734, 7.539], [5.213, 7.354, 8.997], [1.878, 7.532, 13.017], [4.788, 8.552, 5.252], [9.132, 0.118, 10.877], [5.004, 5.865, 9.738], [4.737, 2.256, 7.019], [6.67, 0.771, 10.014], [1.644, 3.34, 8.55], [6.424, 5.077, 5.945], [5.931, 1.792, 13.918], [5.744, 5.826, 14.85], [8.95, 9.391, 13.155], [0.57, 4.022, 13.95], [8.926, 6.031, 7.809], [8.643, 1.626, 8.747], [3.774, 10.405, 6.525], [5.797, 1.792, 10.902], [8.981, 6.007, 10.966], [4.245, 7.67, 7.756], [7.83, 5.786, 5.444], [4.832, 8.396, 10.18], [1.404, 4.589, 6.308], [1.874, 7.711, 14.57], [3.345, 8.39, 10.868], [8.938, 6.659, 6.299], [8.978, 0.225, 6.527], [0.721, 3.922, 11.214], [2.813, 1.052, 8.606], [10.385, 6.083, 10.211], [1.815, 3.341, 10.188], [5.74, 3.362, 10.485], [4.718, 4.626, 10.757], [4.313, 1.215, 10.874], [8.029, 9.513, 7.085], [7.244, 1.425, 14.85], [10.59, 1.175, 25.454], [5.342, 9.008, 24.353], [1.844, 7.569, 25.878], [7.091, 1.173, 25.455], [1.801, 4.093, 15.456], [10.59, 6.424, 25.453], [5.315, 6.406, 21.991], [3.592, 7.892, 24.061], [8.84, 9.011, 24.356], [3.592, 6.421, 25.45], [10.518, 4.339, 19.822], [1.838, 5.129, 25.82], [1.841, 3.758, 24.352], [10.616, 5.338, 21.805], [8.836, 5.131, 25.827], [5.221, 7.931, 20.635], [5.716, 7.965, 18.527], [8.842, 2.323, 25.88], [1.793, 9.26, 22.212], [7.092, 2.644, 24.065], [1.425, 6.043, 12.6], [8.843, 7.572, 25.881], [5.341, 7.57, 25.879], [8.84, 3.761, 24.355], [4.769, 0.746, 14.36], [1.871, 8.023, 20.571], [3.504, 0.187, 21.766], [8.776, 9.299, 22.213], [3.592, 2.641, 24.06], [5.339, 2.32, 25.879], [8.95, 8.028, 20.659], [8.836, -0.118, 25.829], [10.579, -0.078, 23.87], [3.705, 4.137, 20.14], [1.193, 3.196, 17.628], [1.844, 2.32, 25.878], [3.587, -0.083, 23.868], [3.455, 5.401, 21.764], [11.074, 1.712, 19.98], [3.581, 9.293, 20.347], [5.77, 6.848, 16.547], [8.342, 0.21, 17.165], [5.429, 9.245, 22.208], [1.787, 4.133, 22.216], [1.842, 9.008, 24.352], [10.59, 7.896, 24.065], [7.087, -0.079, 23.869], [1.838, -0.121, 25.822], [5.341, 3.759, 24.352], [3.588, 5.167, 23.868], [1.852, 1.253, 22.066], [3.531, 6.81, 20.226], [7.092, 6.421, 25.454], [7.085, 5.17, 23.867], [7.28, 5.5, 21.833], [2.572, 2.189, 15.671], [1.821, 6.606, 22.051], [5.342, -0.122, 25.824], [8.79, 8.627, 18.551], [7.092, 7.894, 24.066], [6.924, 8.49, 16.436], [10.579, 5.171, 23.868], [7.178, 0.245, 21.806], [10.636, 0.353, 21.798], [10.591, 2.645, 24.065], [3.592, 1.172, 25.452], [2.034, 7.581, 16.483], [5.341, 5.128, 25.823], [1.505, 5.689, 16.542], [8.842, 4.151, 22.211], [8.92, 6.625, 22.166], [4.798, 2.769, 20.504], [2.791, 9.797, 16.151], [7.568, 4.615, 19.784], [10.483, 9.322, 18.043], [9.745, 2.185, 15.749], [7.838, 5.609, 17.32], [1.562, 8.338, 18.436], [3.626, 1.521, 20.096], [3.376, 4.711, 14.515], [0.748, 8.518, 12.34], [7.001, 3.146, 16.855], [5.781, 0.171, 17.705], [5.529, 3.305, 14.221], [8.959, 2.694, 18.243], [3.981, 7.35, 16.535], [7.164, 7.088, 20.462], [1.992, 0.276, 13.686], [10.832, 0.478, 17.831], [8.519, 7.546, 11.339], [7.016, 9.758, 19.995], [3.0, 0.582, 15.0], [9.626, 8.998, 11.662], [10.593, 8.635, 16.437], [5.975, 2.809, 19.186], [8.235, 1.755, 16.342], [10.589, 2.906, 18.89], [6.814, 9.386, 18.06], [5.421, 5.187, 18.011], [10.604, 9.486, 20.213], [6.959, 4.414, 18.18], [5.419, 1.329, 21.759], [10.569, 6.878, 20.303], [5.338, 3.858, 22.062]]}, "run_times": ["melt and quench of 2 cells with the learned potential PET-MAD, 64 runs (177 atoms): 2,484 to 8,202 s each on 4 vCPUs (AMD EPYC, Intel Xeon).", "r²SCAN relaxation, 128 runs (177 atoms): 149 to 1,150 s each on 16 vCPUs (AMD EPYC, Intel Xeon).", "HSE06 single point, 4 runs (177 atoms): 838 to 1,922 s each on 16 vCPUs (AMD EPYC, Intel Xeon)."]}